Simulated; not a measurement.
{"formula": "CaAuSn", "space_group": "Pnma", "property": "Bader charges", "method": {"name": "r²SCAN, with Bader's analysis of the density", "program": "our DFT code", "known_error": "In our tests on over 100 crystals, our DFT code's and VASP's mean charges of an element differed by 0.01 e in the median, and by about 0.3 e at most, in perchlorates, where our DFT code's match a calculation with all the electrons."}, "notes": ["Sites are numbered by element in the order of the structure's list, and are given only where an element's atoms differ by 0.05 e or more.", "A Bader charge is not an oxidation state: in a salt it's usually smaller, and in an alloy it also counts how the atoms share the space.", "Our own script averages the atoms' charges, and gives any maximum of the density on a bond between two like atoms of a non-metal or metalloid to those atoms.", "Electrons between the atoms, as in an electride, count as an atom's unless the density has a maximum there.", "The values leave out spin–orbit coupling."], "structure": {"cell": {"a": 37.133, "b": 4.734, "c": 8.18}, "sites": [["Ca", "4c", 0.0009, 0.25, 0.2164], ["Ca", "4c", 0.0999, 0.25, 0.2911], ["Ca", "4c", 0.1992, 0.25, 0.2098], ["Ca", "4c", 0.2987, 0.25, 0.2883], ["Ca", "4c", 0.3999, 0.25, 0.2079], ["Au", "4c", 0.0552, 0.25, 0.9149], ["Au", "4c", 0.1448, 0.25, 0.9133], ["Au", "4c", 0.2408, 0.25, 0.5843], ["Au", "4c", 0.3398, 0.25, 0.913], ["Au", "4c", 0.4599, 0.25, 0.9139], ["Sn", "4c", 0.041, 0.25, 0.5864], ["Sn", "4c", 0.1598, 0.25, 0.5852], ["Sn", "4c", 0.2605, 0.25, 0.9117], ["Sn", "4c", 0.3602, 0.25, 0.5843], ["Sn", "4c", 0.4403, 0.25, 0.5848]], "relaxed_in": "r²SCAN", "starting_structure": "a measured one from the Crystallography Open Database"}, "values": {"mean_charges_e": {"Ca": 1.42, "Au": -1.23, "Sn": -0.19}, "charges_of_unlike_sites_e": {"Au1": -1.16, "Au2": -1.17, "Au3": -1.28, "Au4": -1.27, "Au5": -1.26, "Sn1": -0.2, "Sn2": -0.16, "Sn3": -0.14, "Sn4": -0.22, "Sn5": -0.21}, "mean_basin_volumes_Å3": {"Ca": 14.3, "Au": 30.2, "Sn": 27.4}}, "ground_state": {"method": "r²SCAN", "program": "our DFT code", "energy_above_hull_meV_per_atom": 0, "magnetic_order": "none"}, "run_times": {"this_property": ["Our DFT code, r²SCAN single point with Bader charges (60 atoms, 64 k-points): 5.1 min on 16 vCPUs (Intel Xeon)."]}}